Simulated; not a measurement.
{"formula": "KAu(SeO4)2", "space_group": "C2/m", "property": "orbital make-up of the electronic states", "method": {"name": "r²SCAN, with Löwdin's projections of the states", "program": "our DFT code", "known_error": "In our tests on 61 crystals, our DFT code and VASP agreed within 0.05 eV on a centre and 1 point on a share nine times in ten, but another choice of orbitals often changes a share by 10 to 60% of itself, and typically moves a centre by 0.1 eV, or by 0.3 for an early metal's d and 0.7 for a metal's p."}, "notes": ["Our DFT code projects the states on free atoms' orbitals, made orthogonal by Löwdin's method, and our own script averages over energy, so counts and shares are approximate.", "A shell's centre is the mean energy of the middle 80% of its filled states, over all its element's atoms, and its marks are the means around their 10% and 90% points. Its count includes its share of the bonds, so a formally empty shell has one too.", "What a shell has below the lowest energy that is counted, as in the 2s bands of N, O and F, is left out, so its count can be short.", "Energies are from the valence-band top, and states are counted down to −12 eV, or −17 for K 3p. A shell may have gaps between its marks, so its centre is a mean and needn't be a level. Weight in a distant band can pull a mark far out, and the centre too.", "The shares of the highest filled and the lowest empty state are means over any states that are degenerate with them. Those within 0.3 eV can differ, since a flatter band nearby can outweigh that state.", "The rest of the states lies in shells that aren't named, such as most elements' outer s, or in no orbital, as between the atoms. Most metals' empty p shells aren't projected on, so their neighbours' counts and shares take in part of that weight.", "These states are calculated without spin–orbit coupling, which would split Au 5d and Se 4p.", "The remaining notes are on the crystal's structure and ground state.", "In our tests on compounds of Rh, Ir, Pd, Pt or Au with oxygen or a halogen, the gap in r²SCAN was typically 30 to 50% narrower than HSE06's, which may itself be too wide."], "values": {"filled_shells": {"K 3p": {"electrons_per_atom": 6.0, "centre_eV": -10.61, "lower_mark_eV": -10.7, "upper_mark_eV": -10.3}, "Au 5d": {"electrons_per_atom": 8.8, "centre_eV": -3.34, "lower_mark_eV": -6.4, "upper_mark_eV": -0.9}, "Se 4p": {"electrons_per_atom": 1.5, "centre_eV": -5.4, "lower_mark_eV": -7.2, "upper_mark_eV": -2.7}, "O 2p": {"electrons_per_atom": 4.8, "centre_eV": -2.5, "lower_mark_eV": -6.6, "upper_mark_eV": -0.6}}, "shares_within_0.3_eV_of_the_valence_band_top_percent": {"O 2p": 81, "Au 5d": 18, "the rest": 1}, "shares_within_0.3_eV_of_the_conduction_band_bottom_percent": {"O 2p": 47, "Au 5d": 39, "Se 4p": 3, "the rest": 10}, "shares_of_the_highest_filled_state_percent": {"O 2p": 77, "Au 5d": 22, "the rest": 1}, "shares_of_the_lowest_empty_state_percent": {"O 2p": 47, "Au 5d": 39, "Se 4p": 3, "the rest": 11}}, "structure": {"cell": {"a": 10.766, "b": 5.249, "c": 7.172, "beta": 117.15}, "sites": [["K", "2a", 0, 0, 0], ["Au", "2d", 0, 0.5, 0.5], ["Se", "4i", 0.2009, 0, 0.6613], ["O", "4i", 0.1717, 0, 0.4201], ["O", "4i", 0.3601, 0, 0.8408], ["O", "8j", 0.1194, 0.2485, 0.7164]], "relaxed_in": "r²SCAN", "starting_structure": "a calculated one, made by putting other elements into a structure from the Materials Project or the Crystallography Open Database and relaxing it with the learned potential PET-OMat"}, "ground_state": {"method": "r²SCAN", "program": "our DFT code", "energy_above_hull_meV_per_atom": 0, "magnetic_order": "none"}, "notes_on_the_results": {"notes": ["The highest energy at which K 3p holds most of the states is −10.49 eV, with no empty range between that and the next filled states."]}, "run_times": {"this_property": ["Our DFT code, r²SCAN single point with density of states (12 atoms, 144 k-points, 1,296-point k-mesh for the density of states): 11 s on 16 vCPUs (AMD EPYC)."]}}